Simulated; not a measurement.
{"film": "amorphous In–Ga oxide (In:Ga = 1:1)", "defect": "one N in place of an O", "series": "N atoms in place of O in amorphous In–Ga oxide (In:Ga = 1:1), from site to site", "method": "Plane-wave PAW DFT in our DFT code, at the one k-point (¼, ¼, ¼) and at the film's own fixed lattice. r²SCAN found the structures, with the middle of a smooth cutoff at 330 eV in the searches and then at 540 eV. HSE06, DD-PBE0 and HISS are single points at those structures, at 510 eV. DD-PBE0 has 1/ε∞ = 0.275 of exact exchange, by the film's calculated ε∞, and HISS is a double range-separated hybrid. An even number of electrons was relaxed without spin, and then tested for a lower magnetic state in r²SCAN, but not in the hybrids. \"HSE06, relaxed\" is no single point, but has each structure converged again in HSE06. At each charge DFT relaxed starting structures about the site. Where a first round of those gave a form of the wanted sort, with an even number of electrons, a learned potential proposed more. The lowest form of that sort was taken, which needn't be the lowest in the cell. Where hops were searched, it then settled, step by step, into any lower minimum that it reaches with its charge kept, either over less than 0.2 eV or, if that minimum is no hop away, by a way no higher than its lowest hop. The film wasn't annealed about it. At −1 it's the ion N³⁻ at the chosen O's site, or within 2.5 Å of it. At 0 that N has one hole, and at +1 it's bonded to a neighbouring O, wherever the two then lie. A lone N with two holes, or one that is bonded to several O, wasn't searched. A single hole counts as trapped if two atoms have at least 0.45 of its spin in r²SCAN, by Hirshfeld's moments. r²SCAN tends to spread a hole, and to distort the film too little about it. It may find none where a hybrid would, and the hybrids' single points may bind one too weakly. That, or a missed form, would make the correlation energy U too low. A formation energy has the Fermi level at the same method's conduction edge, counts N from ½N₂ and O from ½O₂ at rest, and has Kumagai and Oba's correction for a charge's images. A level (q/q′) is the Fermi level at which those charges' lowest forms tie. Unless they say otherwise, levels are counted from the same method's conduction edge in the perfect cell, with its atoms at rest, so a positive one is in the band. The valence edge is that cell's highest filled level, and a level under it means that the holes would rather be in the band. Two charges' forms may lie at different places, and what is calculated from both then includes the energy of that move. The edges are from a 2×2×2 mesh through Γ. Electrons that spread over more than a quarter of the atoms are the band's, and give no value. Atoms' charges and spins, lengths and harmonic wavenumbers are r²SCAN's, the last with all but the defect's own atoms held. A free energy adds the ideal gases, those atoms' modes and an O₂'s spin states, less the chosen O's three modes for each O of the film that those atoms include or replace, and no other change in the film's vibrations or edges. To see whether the glass itself had relaxed, each of r²SCAN's forms was undone and relaxed, which can miss a gain. A form one hop away wasn't, and may include one. It's the end of a hop that was recorded, and others may end lower. In, Ga and Zn count as bonded to O, F or N within 2.65, 2.35 and 2.5 Å, and to Cl within 0.35 more. Two anions are bonded within 2.1 Å, or 2.3 with Cl. A metal's count of O leaves out an added O₂. Its bond to O is broken or made if it passes that length by 0.15 Å on both sides. Coordinates are in Å from the middle of the defect's anions, or from the O that has most of a lone hole, as are a form's distances to the chosen site and to other forms. The film's change leaves out any atom that is added or taken out, with its bonds.", "film's_making": "The film is modelled by 8 cubic, periodic and stoichiometric cells of 180 atoms, with no surface and no hydrogen of their own. A learned potential cooled each from a melt, at 10 K/ps from 1,900 to 700 K, at no pressure. r²SCAN relaxed the cells to zero pressure, though a cube keeps a shear stress of about 1 GPa, and aged them: it put a vacancy (neutral, and +2) or a proton at each O, or a hydride beside each metal atom, relaxed, undid that and relaxed again, and kept any form that was over 0.04 eV lower with no O–O or metal–metal bond. A wider search can still find lower ones. A sputtered or ALD film isn't made so, and its structure may differ.", "known_errors": "At 30 sites of ten such defects in three compositions, r²SCAN's search was repeated with up to twice the starts and other random shakes. Of their 55 forms, 51 kept their energy within 0.05 eV. The other four differed by 0.3 to 0.5 eV (20 to 35% of r²SCAN's mean gap), two each way, so a search can miss a lower form. In cells four times as large, relaxed again in r²SCAN at the lower cutoff and with no new search, 55 formation energies moved by 0.13 eV, and 39 levels by 0.12 (root mean squares; both about 9% of that gap). Those of charged added O, of two holes and of two trapped electrons moved by up to 0.5. At the same structures, 16 r²SCAN levels differed in VASP by 0.04 eV, and 47 formation energies by 0.08 (root mean squares; 3 and 6% of that gap). From each method's conduction edge, 27 two-electron levels of added O, and of N, F or Cl in an O's place, lay on average 0.60 eV higher in r²SCAN than in the RPA with G₀W₀'s edge, and 0.42 higher in HSE06 (20 and 14% of G₀W₀'s gap). DD-PBE0's and HISS's differed from the RPA's by 2 and 4% of it (root mean squares).", "lab_check": "No energy or level of this defect in an amorphous film was compared with a measurement, so those and their trends with composition are unchecked. In crystals, the enthalpies of making Zn₃N₂, GaN and InN from their metals' oxides and N₂, with O₂ given off, were compared with measured ones, at 298 K and with r²SCAN's harmonic modes. HSE06's were 8% too low (0.39 eV for each N; a root mean square), which misses our bar of 0.2 eV, DD-PBE0's 8%, r²SCAN's 6% and HISS's 3%. HSE06's changes between metals were off by 22% of the measured changes, within our bar of 50%. In crystalline ZnO, the (0/−1) level's depth under the conduction edge was compared with a measured optical threshold. HSE06's was 45% too shallow (0.95 eV), which misses our bar of 0.3 eV, r²SCAN's 72%, DD-PBE0's 30% and HISS's 27%, though a threshold can overstate a level's depth. There HSE06 puts most of the neutral form's hole on N, as is observed. The level's change between oxides is unchecked. HSE06's gap of amorphous InGaZnO₄ is 21% under measured ones, and DD-PBE0's and HISS's are 8 to 9% over.", "cell": {"atoms": "In36 Ga36 O108", "side_Å": 13.2, "film's_density_g/cm³": 6.02}, "site": "cell 3, site 111 (InGa2), an O that was chosen at random, apart from its cell's others", "that_O_in_the_perfect_film": {"its_metals_(and_how_many_O_each_has)": "Ga at 1.84 Å (4 O), Ga at 1.84 Å (4 O), In at 2.18 Å (6 O)", "Bader_charge_e": -1.32, "electron's_potential_energy_over_the_mean_at_O_eV": -0.13, "atoms_within_3.5_Å_of_it_xyz": "O 0.00 0.00 0.00; Ga -0.49 -1.71 0.47; Ga 0.39 0.63 -1.69; In -1.07 0.97 1.63; O -1.33 -1.05 2.12; O 2.18 0.03 -1.72; O -2.75 0.75 0.26; O -0.79 0.05 -2.96; O 0.89 2.40 -1.73; O 0.71 -2.61 1.49; O -1.51 -2.63 -0.71; O -1.25 2.89 0.55; O 0.45 1.47 2.94; O 2.65 2.15 0.69"}, "cell's_gap_eV": {"r²SCAN": 1.75, "HSE06": 2.8, "DD-PBE0": 3.75, "HISS": 3.79, "HSE06, relaxed": 2.83}, "calculated_static_permittivity_in_the_correction": 12.9, "charges": [{"charge": "+1", "starting_structures": "42", "it_is": "N bonded to an O", "bonds": ["O–N at 1.481 Å"], "its_anions": [{"atom": "O", "its_metals_(and_how_many_O_each_has)": "Ga at 1.99 Å (5 O)", "Bader_charge_e": -0.84}, {"atom": "N", "its_metals_(and_how_many_O_each_has)": "Ga at 1.91 Å (3 O), Ga at 1.92 Å (3 O), In at 2.28 Å (5 O)", "Bader_charge_e": -0.94}], "from_the_chosen_site_Å": 1.02, "film's_change": {"furthest_move": "O by 2.20 Å", "move_over_0.5_Å": "6 O, 6 In and 1 Ga", "bonds_broken": "10 In–O and 1 Ga–O", "bonds_made": "10 In–O and 2 Ga–O"}, "atoms_within_3.5_Å_xyz": "O 0.69 0.02 0.27; N -0.69 -0.02 -0.27; Ga -0.56 0.22 -2.17; Ga -1.46 -1.72 0.17; Ga 2.09 0.84 -0.88; In -2.08 0.97 1.22; O 1.27 -0.27 -2.34; O -0.30 -2.73 1.13; O 1.59 2.50 0.27; O -2.30 -1.09 1.81; O -0.08 2.00 -2.48; O -0.69 2.23 2.18; In 1.32 1.98 2.39; O 3.36 -0.49 -0.44; In -0.12 3.34 -0.97", "its_own_atoms'_wavenumbers_cm⁻¹": [837, 722, 493, 423, 328, 226], "highest_filled_Kohn–Sham_level,_where_it's_over_the_valence_edge_and_lies_at_the_defect,_from_the_conduction_edge_eV": {"r²SCAN": -0.84, "HSE06": -1.84, "DD-PBE0": -2.77, "HISS": -2.77, "HSE06, relaxed": -1.76}, "formation_energy_eV": {"r²SCAN": 4.82, "HSE06": 4.87, "DD-PBE0": 5.32, "HISS": 5.6, "HSE06, relaxed": 4.93}, "of_which_the_images'_correction_in_r²SCAN_eV": 0.13, "to_add_for_a_free_energy_eV": {"against": "1 bar of N₂ and 0.2 bar of O₂"}}, {"charge": "0", "starting_structures": "6, of which 1 shared their charge with a band, or had no bond to hold it", "its_anions": [{"atom": "N", "its_metals_(and_how_many_O_each_has)": "Ga at 1.88 Å (3 O), Ga at 1.89 Å (3 O), In at 2.19 Å (5 O)", "Bader_charge_e": -1.17, "spin": 0.79}], "atoms_with_at_least_0.1_of_the_hole's_spin": [{"atom": "N", "its_metals_(and_how_many_O_each_has)": "Ga at 1.88 Å (3 O), Ga at 1.89 Å (3 O), In at 2.19 Å (5 O)", "Bader_charge_e": -1.17, "spin": 0.79, "is_the_defect's_own_atom": true}], "from_the_chosen_site_Å": 0.06, "film's_change": {"furthest_move": "O by 0.14 Å"}, "atoms_within_3.5_Å_xyz": "N 0.00 0.00 0.00; Ga 0.44 0.64 -1.72; Ga -0.47 -1.77 0.50; In -0.99 0.93 1.71; O -2.62 0.66 0.23; O -1.31 -1.10 2.17; O 2.23 0.01 -1.66; O -0.75 0.04 -2.98; O 0.95 2.41 -1.75; O -1.51 -2.69 -0.66; O 0.74 -2.66 1.53; O -1.20 2.86 0.60; O 0.52 1.41 3.04; O 2.68 2.12 0.72; In 0.86 3.38 0.09", "formation_energy_eV": {"r²SCAN": 4.46, "HSE06": 4.54, "DD-PBE0": 4.54, "HISS": 4.62, "HSE06, relaxed": 4.54}}, {"charge": "−1", "starting_structures": "22", "it_is": "a nitride ion", "its_anions": [{"atom": "N", "its_metals_(and_how_many_O_each_has)": "Ga at 1.82 Å (3 O), Ga at 1.83 Å (3 O), In at 2.11 Å (5 O)", "Bader_charge_e": -1.6}], "from_the_chosen_site_Å": 0.17, "film's_change": {"furthest_move": "O by 0.18 Å"}, "atoms_within_3.5_Å_xyz": "N 0.00 0.00 0.00; Ga 0.24 0.59 -1.71; Ga -0.56 -1.71 0.36; In -1.14 0.88 1.54; O -1.48 -1.13 2.12; O 2.09 0.05 -1.94; O -2.98 0.74 0.30; O 0.76 2.38 -1.85; O 0.51 -2.76 1.43; O -0.92 0.02 -3.05; O -1.42 2.88 0.49; O -1.65 -2.70 -0.74; O 0.32 1.40 2.95; O 2.53 2.14 0.61; In 0.66 3.36 -0.03; Ga 3.18 1.10 -0.79", "its_own_atoms'_wavenumbers_cm⁻¹": [836, 594, 297], "highest_filled_Kohn–Sham_level,_where_it's_over_the_valence_edge_and_lies_at_the_defect,_from_the_conduction_edge_eV": {"r²SCAN": -0.32, "HSE06": -1.16, "DD-PBE0": -2.07, "HISS": -1.96, "HSE06, relaxed": -1.21}, "formation_energy_eV": {"r²SCAN": 4.34, "HSE06": 4.16, "DD-PBE0": 3.79, "HISS": 3.97, "HSE06, relaxed": 4.11}, "of_which_the_images'_correction_in_r²SCAN_eV": 0.12, "to_add_for_a_free_energy_eV": {"against": "1 bar of N₂ and 0.2 bar of O₂", "100 °C": -0.06}}], "between_the_charges'_forms_in_r²SCAN_Å": {"+1 and 0": 1.1, "+1 and −1": 0.8, "0 and −1": 0.2}, "levels_from_the_conduction_edge_eV": {"(+1/−1)": {"r²SCAN": -0.24, "HSE06": -0.36, "DD-PBE0": -0.77, "HISS": -0.82, "HSE06, relaxed": -0.41}, "(+1/0)": {"r²SCAN": -0.36, "HSE06": -0.34, "DD-PBE0": -0.78, "HISS": -0.98, "HSE06, relaxed": -0.39}, "(0/−1)": {"r²SCAN": -0.12, "HSE06": -0.38, "DD-PBE0": -0.76, "HISS": -0.65, "HSE06, relaxed": -0.43}}, "those_levels_over_the_valence_edge_eV": {"(+1/−1)": {"r²SCAN": 1.5, "HSE06": 2.44, "DD-PBE0": 2.98, "HISS": 2.97, "HSE06, relaxed": 2.43}, "(+1/0)": {"r²SCAN": 1.38, "HSE06": 2.47, "DD-PBE0": 2.96, "HISS": 2.81, "HSE06, relaxed": 2.45}, "(0/−1)": {"r²SCAN": 1.63, "HSE06": 2.42, "DD-PBE0": 2.99, "HISS": 3.14, "HSE06, relaxed": 2.41}}, "correlation_energy_U,_the_second_electron's_level_less_the_first's_eV": {"r²SCAN": 0.25, "HSE06": -0.04, "DD-PBE0": 0.02, "HISS": 0.33, "HSE06, relaxed": -0.04}, "stablest_of_these_charges_at_the_conduction_edge,_before_any_hop": {"r²SCAN": "−1", "HSE06": "−1", "DD-PBE0": "−1", "HISS": "−1", "HSE06, relaxed": "−1"}, "those_methods_agree_on_it": true, "formation_energy_of_this_site's_bare_vacancy,_before_any_settling_elsewhere,_by_charge_eV": {"+2": {"r²SCAN": 3.59, "HSE06": 3.71, "DD-PBE0": 4.5, "HISS": 4.59, "HSE06, relaxed": 3.78}, "0": {"r²SCAN": 4.1, "HSE06": 3.99, "DD-PBE0": 4.06, "HISS": 4.52, "HSE06, relaxed": 4.0}}, "energy_of_filling_it_from_½N₂,_with_electrons_at_the_conduction_edge_eV": {"from charge 0 to −1": {"r²SCAN": 0.25, "HSE06": 0.17, "DD-PBE0": -0.28, "HISS": -0.55, "HSE06, relaxed": 0.11}, "from charge +2 to −1": {"r²SCAN": 0.75, "HSE06": 0.45, "DD-PBE0": -0.72, "HISS": -0.62, "HSE06, relaxed": 0.33}}, "notes": ["At charge +1, the film doesn't go back once the defect is undone, but in r²SCAN stays 0.09 eV over where it began."], "note_on_the_runs": "A run of rough relaxations has up to four, with the time of all and the steps of the longest.", "run_times": ["rough r²SCAN relaxations of a search, in our DFT code, 33 runs (180 atoms): 64 to 1,602 s each on 4 vCPUs (AMD EPYC, Intel Xeon).", "relaxations with a learned potential, and not DFT, 2 runs (180 atoms): 6 to 8 s each on one shared H100.", "r²SCAN relaxation and single point, in our DFT code, 4 runs (180 atoms): 214 to 553 s each on 8 vCPUs (AMD EPYC, Intel Xeon).", "single points in HSE06, DD-PBE0, HISS, with the search for lower states, in our DFT code, 3 runs (180 atoms): 52 to 96 s each on one H100.", "HSE06 relaxation and single point, in our DFT code, 3 runs (180 atoms): 24 to 61 s each on one H100.", "r²SCAN force constants by finite differences, in our DFT code, 3 runs (180 atoms): 213 to 475 s each on 8 vCPUs (AMD EPYC, Intel Xeon).", "the molecule N₂ in each method, with its modes, in our DFT code (2 atoms): 189 s on 8 vCPUs (AMD EPYC).", "the molecule O₂ in each method, in our DFT code (2 atoms): 256 s on 8 vCPUs (AMD EPYC).", "rough r²SCAN relaxations of a search, in our DFT code (180 atoms): 62 s on 8 vCPUs (AMD EPYC).", "r²SCAN relaxation and single point, in our DFT code (180 atoms): 14 s on one H200.", "single points in HSE06, DD-PBE0, HISS, with the search for lower states, in our DFT code (180 atoms): 44 s on one H200.", "HSE06 relaxation and single point, in our DFT code (180 atoms): 23 s on one H200.", "single points in r²SCAN, HSE06, DD-PBE0, HISS, with the search for lower states, in our DFT code (180 atoms): 140 s on one H200.", "single points in HSE06, with the search for lower states, in our DFT code (180 atoms): 39 s on one H200."]}